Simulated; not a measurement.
{"formula": "LiAl5S8", "space_group": "F-43m", "property": "effective masses", "method": {"name": "r²SCAN without spin–orbit coupling or phonons, as the bare bands' conductivity masses, averaged over each edge's carriers at 300 K", "program": "The DFT code and BoltzTraP2 26.3.1", "known_error": "In our tests against HSE06 with spin–orbit coupling, r²SCAN's mean masses were 8% off for the electrons of 12 semiconductors and 13% off for the holes of nine, which were mostly too light."}, "notes": ["The distance to the next band is the least at one k-point, among the states within 0.1 eV of the edge.", "Spin–orbit coupling splits a degenerate valence top, and in our tests on nine cubic crystals made the holes' density-of-states mass 1.8 times lighter.", "The remaining notes are on the crystal's structure and ground state.", "The gap in r²SCAN is typically 20 to 30% too narrow, by our tests."], "values": {"electron_mass_mₑ": 0.42, "electron_density_of_states_mass_mₑ": 0.86, "effective_density_of_conduction_states_at_300_K_per_cm3": 2e+19, "conduction_bottom_at": "Γ", "distance_to_the_next_conduction_band_eV": 0.0, "hole_mass_mₑ": 1.1, "hole_density_of_states_mass_mₑ": 7.3, "effective_density_of_valence_states_at_300_K_per_cm3": 5e+20, "valence_top_at": "Γ", "distance_to_the_next_valence_band_eV": 0.0}, "structure": {"cell": {"a": 10.007}, "sites": [["Li", "4a", 0, 0, 0], ["Al", "4c", 0.25, 0.25, 0.25], ["Al", "16e", 0.6324, 0.6324, 0.6324], ["S", "16e", 0.3834, 0.3834, 0.3834], ["S", "16e", 0.8671, 0.8671, 0.8671]], "relaxed_in": "r²SCAN", "starting_structure": "a calculated one from the Alexandria database"}, "ground_state": {"method": "r²SCAN", "program": "dft", "energy_above_hull_meV_per_atom": 5, "magnetic_order": "none"}, "notes_on_the_results": {"notes": ["Three bands meet at the conduction bottom, to within 5 meV.", "Three bands meet at the valence top, to within 5 meV."]}, "run_times": {"this_property": ["r²SCAN single point with band energies, 2 runs (14 atoms, 4×4×4 k-mesh): 7 s (bands at 1 k-point) and 16 s (bands at 16 k-points) on 4 vCPUs (Intel Xeon).", "r²SCAN single point with band energies, 5 runs (14 atoms, 4×4×4 k-mesh): from 7 s (bands at 155 k-points) to 53 s (bands at 320 k-points) on 16 vCPUs, summing to 1.8 min.", "BoltzTraP2, band interpolation and Boltzmann transport (14 atoms, 10 bands, 474 irreducible k-points): 11 s on 4 vCPUs (Intel Xeon).", "Together these used 32 vCPU-minutes."]}}